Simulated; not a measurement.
{"formula": "CdI2", "space_group": "P-3m1", "property": "orbital make-up of the electronic states", "method": {"name": "r²SCAN+rVV10, with Löwdin's projections of the states", "program": "our DFT code", "known_error": "In our tests on 61 crystals, our DFT code and VASP agreed within 0.05 eV on a centre and 1 point on a share nine times in ten, but another choice of orbitals often changes a share by 10 to 60% of itself, and typically moves a centre by 0.1 eV, or by 0.3 for an early metal's d and 0.7 for a metal's p."}, "notes": ["Our DFT code projects the states on free atoms' orbitals, made orthogonal by Löwdin's method, and our own script averages over energy, so counts and shares are approximate.", "A shell's centre is the mean energy of the middle 80% of its filled states, over all its element's atoms, and its marks are the means around their 10% and 90% points. Its count includes its share of the bonds, so a formally empty shell has one too.", "In our tests against measurement (in arXiv:1505.05245 and arXiv:2007.11150), r²SCAN put the d states of Zn and Cd 1.6 to 3.2 eV too high.", "Energies are from the valence-band top, and states are counted down to −17 eV. A shell may have gaps between its marks, so its centre is a mean and needn't be a level. Weight in a distant band can pull a mark far out, and the centre too.", "The shares of the highest filled and the lowest empty state are means over any states that are degenerate with them. Those within 0.3 eV can differ, since a flatter band nearby can outweigh that state.", "These states are calculated without spin–orbit coupling, which would split I 5p.", "The remaining notes are on the crystal's structure and ground state.", "The gap of a halide in r²SCAN+rVV10 is typically 25 to 35% too narrow, by our tests.", "With spin–orbit coupling a gap in r²SCAN+rVV10 is usually too narrow, so it needn't be nearer the real one than the gap without."], "caution": "Some of these results are doubtful; see the notes after them.", "values": {"filled_shells": {"Cd 4d": {"electrons_per_atom": 10.0, "centre_eV": -7.71, "lower_mark_eV": -7.9, "upper_mark_eV": -7.6}, "I 5p": {"electrons_per_atom": 5.5, "centre_eV": -1.47, "lower_mark_eV": -3.4, "upper_mark_eV": -0.3}}, "shares_within_0.3_eV_of_the_valence_band_top_percent": {"I 5p": 97, "Cd 4d": 2, "the rest": 1}, "shares_within_0.3_eV_of_the_conduction_band_bottom_percent": {"I 5p": 32, "the rest": 68}, "shares_of_the_highest_filled_state_percent": {"I 5p": 97, "Cd 4d": 2}, "shares_of_the_lowest_empty_state_percent": {"I 5p": 31, "the rest": 69}}, "structure": {"cell": {"a": 4.246, "c": 27.575}, "sites": [["Cd", "1a", 0, 0, 0], ["Cd", "1b", 0, 0, 0.5], ["Cd", "2d", "1/3", "2/3", 0.25], ["I", "2c", 0, 0, 0.1876], ["I", "2d", "1/3", "2/3", 0.4376], ["I", "2d", "1/3", "2/3", 0.6877], ["I", "2d", "1/3", "2/3", 0.9376]], "relaxed_in": "r²SCAN+rVV10", "starting_structure": "a calculated one from the Materials Project"}, "ground_state": {"method": "r²SCAN+rVV10", "program": "our DFT code", "energy_above_hull_meV_per_atom": 0, "magnetic_order": "none"}, "notes_on_the_results": {"notes": ["The rest of the states lies in shells that aren't named, such as most elements' outer s, or in no orbital, as between the atoms. At the conduction-band bottom it is so large that the named shells are a poor description. Most metals' empty p shells aren't projected on, so their neighbours' counts and shares take in part of that weight."]}, "run_times": {"this_property": ["Our DFT code, r²SCAN+rVV10 single point with density of states (12 atoms, 147 k-points, 675-point k-mesh for the density of states): 22 s on 16 vCPUs (AMD EPYC)."]}}